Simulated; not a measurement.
{"formula": "CoFeF6", "space_group": "P-1", "property": "dielectric response", "method": {"name": "r²SCAN+U (U = 2.3 eV on Co and 2.5 eV on Fe) finite displacements for the vibrations and the Born charges, by forces and Berry phases, and HSE06 perturbation theory for the electronic permittivity, at 0 K, in its magnetic order", "program": "dft", "known_error": "In our tests of this method on magnetic insulators in which HSE06 gave a value, most of them with a U, the electronic permittivity was typically 5% from the measured one (12 crystals, whose mean errors reached 10%), and the static one typically 7% (15, many measured at room temperature, whose mean errors reached 21%)."}, "notes": ["Perturbation theory here doesn't take r²SCAN with spin, so the electronic permittivity is HSE06's, on the same structure.", "The indices and the reflectance, at normal incidence, hold well below the gap and above the vibrations, and the polarisability is by Clausius and Mossotti's relation. A single permittivity is a mean over directions, and the single index and the reflectance follow from the mean electronic permittivity. The principal indices are listed lowest first, and the birefringence is their spread.", "Tensors have x along a and y in the plane of a and b, and a Born tensor is that of the atom at its site's listed position, with a row for each direction of the field. An element's sites are numbered in the structure's order.", "The listed frequencies are harmonic, at Γ and transverse, with each degenerate set given once. Stability away from Γ wasn't calculated.", "The remaining notes are on the crystal's structure and ground state.", "In our tests on five chlorides and bromides, the gap in r²SCAN with a U was up to 1.5 eV too narrow. We have tested no fluoride, whose gap may be several eV too narrow.", "r²SCAN+U can choose the wrong magnetic order, or give one to a crystal that really has none.", "With a U, an order of the d orbitals can distort a crystal far more than it really does."], "values": {"static_permittivity": 8.65, "electronic_permittivity": 2.78, "ionic_permittivity": 5.86, "refractive_index": 1.67, "principal_refractive_indices": [1.648, 1.668, 1.69], "birefringence": 0.042, "reflectance_below_the_gap": 0.063, "electronic_polarisability_Å3_per_formula_unit": 8.8, "static_permittivity_tensor": [[9.63, 0.24, 0.1], [0.24, 7.63, -0.53], [0.1, -0.53, 8.69]], "electronic_permittivity_tensor": [[2.77, 0.02, 0], [0.02, 2.73, -0.03], [0, -0.03, 2.85]], "born_charges_e": [{"site": "Co", "mean": 3.71, "tensor": [[3.79, 0.59, 0.04], [-0.41, 3.55, -0.1], [-0.01, -0.13, 3.78]]}, {"site": "Fe", "mean": 3.96, "tensor": [[3.92, -0.52, 0.02], [0.53, 3.86, -0.02], [0.01, -0.02, 4.11]]}, {"site": "F1", "mean": -1.29, "tensor": [[-1.56, -0.52, 0.77], [-0.52, -1.0, 0.47], [0.79, 0.49, -1.31]]}, {"site": "F2", "mean": -1.29, "tensor": [[-1.61, 0.46, -0.8], [0.45, -0.95, 0.44], [-0.79, 0.44, -1.31]]}, {"site": "F3", "mean": -1.26, "tensor": [[-0.69, 0.03, 0], [0, -1.76, -0.85], [0, -0.85, -1.33]]}], "infrared_active_frequencies_cm-1": [163, 167, 198, 218, 221, 225, 369, 375, 386, 497, 505, 513], "permittivity_that_each_adds": [0.81, 0.31, 0.29, 0.98, 0.59, 0.83, 0.19, 0.2, 0.0, 0.52, 0.62, 0.5], "other_optical_frequencies_cm-1": [85, 118, 170, 209, 279, 295, 309, 439, 624], "highest_polar_longitudinal_frequency_cm-1": 678}, "structure": {"cell": {"a": 5.015, "b": 5.047, "c": 5.318, "alpha": 62.34, "beta": 62.09, "gamma": 60.72}, "sites": [["Co", "1a", 0, 0, 0], ["Fe", "1h", 0.5, 0.5, 0.5], ["F", "2i", 0.1357, 0.3572, 0.7534], ["F", "2i", 0.2448, 0.8586, 0.2522], ["F", "2i", 0.3641, 0.7505, 0.7486]], "relaxed_in": "r²SCAN+U (U = 2.3 eV on Co and 2.5 eV on Fe)", "starting_structure": "a calculated one from the Open Quantum Materials Database"}, "ground_state": {"method": "r²SCAN+U", "program": "dft", "energy_above_hull_meV_per_atom": 2, "magnetic_order": "ferrimagnetic"}, "notes_on_the_results": {"notes": ["Of the 5.86 that the ions add to the mean permittivity, 0.98 comes from the vibration at 218 cm⁻¹ (kinetic energy 56% F, 28% Fe and 16% Co), 0.83 from that at 225 cm⁻¹ (51% F, 26% Fe and 24% Co) and 0.81 from that at 163 cm⁻¹ (87% F). The polar vibrations' mean frequency, weighted by what each adds and taken over inverse squares, is 233 cm⁻¹.", "The lowest optical vibration's kinetic energy is 100% F, and the highest one's 100% F.", "The structure's symmetry forbids piezoelectricity.", "For comparison, the crystal was relaxed again and calculated wholly in PBEsol, with a U of 3.32 eV on Co and 3.5 eV on Fe. Its volume there is 3.9% larger. Its gap on the k-mesh is then 1.91 eV. That gives a mean electronic permittivity of 3.56 and a static one of 10.5, with the lowest vibration at 90 cm⁻¹. That relaxation, and any run in PBEsol with phonons or Berry phases, count in this record's times, but not in its values.", "The remaining notes are on the crystal's structure and ground state.", "The crystal's relaxation began in space group R-3 with 8 atoms in the primitive cell, and didn't keep that symmetry."]}, "run_times": {"this_property": ["r²SCAN+U finite-difference Γ-point phonons with their ground state (8 atoms, 168 k-points, spin-polarised): 2.0 min on 16 vCPUs (AMD EPYC).", "r²SCAN+U single point with Berry-phase polarisation, 25 runs (8 atoms, 6×6×6 k-mesh, spin-polarised): 11 to 33 s each on 16 vCPUs, summing to 8.6 min.", "HSE06 single point, with its SCF unconverged (8 atoms, 48 k-points, spin-polarised): 51 s on 16 vCPUs (Intel Xeon).", "HSE06 single point (8 atoms, 48 k-points, spin-polarised): 4.4 min on 16 vCPUs (Intel Xeon).", "HSE06 DFPT permittivity and Born charges with their ground state (8 atoms, 48 k-points, further k-points of its own for the field's response, spin-polarised): 3.1 min on 16 vCPUs (Intel Xeon).", "PBEsol+U single point, 4 runs (8 atoms, spin-polarised): from 9 s (48 k-points, light settings) to 22 s (5×5×5 k-mesh) on 4 vCPUs (Intel Xeon), summing to 69 s.", "PBEsol+U search for the lowest filling of the orbitals, 2 runs (8 atoms, 3×3×3 k-mesh, spin-polarised, light settings): 15 to 70 s each on 4 vCPUs (Intel Xeon).", "PBEsol+U relaxation, 2 runs (8 atoms, spin-polarised): 27 s (392 k-points, 2 steps) and 42 s (5×5×5 k-mesh, 18 steps) on 16 vCPUs (Intel Xeon).", "PBEsol+U single point with band energies, 2 runs (8 atoms, 392 k-points, spin-polarised): 15 s (bands at 262 k-points) and 20 s (bands at 37 k-points) on 16 vCPUs (Intel Xeon).", "PBEsol+U DFPT Γ-point phonons, permittivity and Born charges with their ground state (8 atoms, 168 k-points, 384-point k-mesh for the field's response in a reduced basis, 640-point k-mesh for the sum of the electric susceptibility, spin-polarised): 3.4 min on 16 vCPUs (AMD EPYC).", "Together these used 6.6 vCPU-hours."]}}